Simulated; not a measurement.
{"formula": "AgSc(SO4)2", "space_group": "C2/m", "property": "refractive index and optical absorption", "method": {"name": "r²SCAN by independent particles, moved to HSE06's gap, without excitons, local fields, phonons or spin–orbit coupling", "program": "dft", "known_error": "In our tests on 54 crystals with direct gaps over 1.2 eV, it missed the refractive index measured below the gap by 3% on average, while Abbe numbers were about a quarter too high, and absorption near the edge was often only half the measured."}, "notes": ["Coordinates of k are in the reciprocal axes of the conventional cell.", "The remaining notes are on the crystal's structure and ground state.", "r²SCAN puts Cu's and Ag's filled d levels too high, so such a compound's gap is typically 0.8 to 1.5 eV too narrow, and can close."], "values": {"refractive_index_at_long_wavelengths": 1.66, "electronic_permittivity": 2.77, "refractive_index_at_589_nm": 1.68, "refractive_index_at_589_nm_by_polarisation": {"along b": 1.67, "at 35° from a": 1.68, "at 32° from c": 1.69}, "birefringence_at_long_wavelengths": 0.018, "birefringence_at_589_nm": 0.019, "abbe_number": 57, "onset_of_direct_absorption_at_1_per_μm_eV": 5.54, "onset_above_band_gap_eV": 0.29, "onset_of_direct_absorption_at_10_per_μm_eV": 6.48, "direct_absorption_at_589_nm_per_μm": 0, "efficiency_of_an_ideal_solar_cell_0.5_μm_thick_by_direct_absorption_percent": 0.0}, "structure": {"cell": {"a": 8.398, "b": 5.345, "c": 7.347, "beta": 92.75}, "sites": [["Ag", "2a", 0, 0, 0], ["Sc", "2c", 0, 0, 0.5], ["S", "4i", 0.3458, 0, 0.2738], ["O", "4i", 0.2309, 0, 0.4206], ["O", "4i", 0.2692, 0, 0.0933], ["O", "8j", 0.0507, 0.2745, 0.7004]], "relaxed_in": "r²SCAN", "starting_structure": "a calculated one from the Alexandria database"}, "ground_state": {"method": "r²SCAN", "program": "dft", "energy_above_hull_meV_per_atom": 15, "magnetic_order": "none"}, "notes_on_the_results": {"notes": ["Every transition is moved up by 1.63 eV, which makes the least direct gap 5.25 eV, as in HSE06. That is also its band gap.", "The transition across r²SCAN's least direct gap, at the zone-boundary point k = (1, 0, −0.5), is forbidden or nearly so: its Kane energy 2|p|²/m is under 0.01 eV. No transition at that point up to 3.0 eV higher has a mean Kane energy of 1 eV.", "Some polarisation reaches 1 per μm at 5.46 eV, and at 5.66 eV all of them do, a spread of 0.20 eV. The first polarisation lies at 3° from c and the last along b, 90° apart.", "Up to 12 eV, the mean ε₂, smoothed, has peaks of 0.65 at 6.7 eV, 2.7 at 7.6 eV, 2.5 at 9.5 eV and 3.0 at 11.1 eV.", "The onsets share the error of HSE06's gap. In our tests on crystals other than halides to which it gave 4 to 6 eV, HSE06 missed 14 measured band gaps by 0.4 eV on average, nearly always too narrow, and 28 edges of absorption by as much, either way."]}, "run_times": {"this_property": ["HSE06 single point with band energies (12 atoms, 36 k-points, bands at 6 k-points): 13 s on 16 vCPUs (AMD EPYC).", "r²SCAN single point with independent-particle optics, 2 runs (12 atoms, 96 k-points): 14 s (1 k-point for the optics, 27 empty bands) and 2.1 min (41 empty bands) on 4 vCPUs (AMD EPYC).", "Together these used 13 vCPU-minutes."]}}